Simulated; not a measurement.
{"title": "Diffusion of Mn through RhSi, as an interstitial", "series": ["Guests in RhSi, between the sites", "Mn in silicides, between the sites"], "method": "Plane-wave PAW DFT in our DFT code, in a neutral periodic cell of the ideal crystal, of fixed size, at 0 K, with no zero-point energy or spin–orbit coupling. The learned potential PET-OMat-S 1.0 proposed starting structures, and gives none of the values. r²SCAN relaxed them with quicker settings: a 2×2×2 k-mesh, a smearing of 0.2 eV, coarser grids, larger cores for a host's late metals, and plane waves that fade out around 390 eV. r²SCAN's energies are single points at those structures, on a 6×6×5 mesh (interpolated from a coarser one) with that cutoff at 510 eV and a search for lower electronic and magnetic states, and are extrapolated from a smearing of 0.1 eV to none. PBEsol, RPBE and optB86b-vdW gave single points on the coarse mesh, with spin only where r²SCAN has moments and with those structures stretched to each one's own lattice, and take r²SCAN's correction for the mesh.", "search": "The potential found 14 forms and tried 60 paths between them. r²SCAN then made 21 relaxations, screened the saddles that could matter by single points, and made 13 climbing-image elastic bands, from bent starts. No saddle's vibrations were calculated. The search lets the guest push out a host atom that stays near, but adds no other defect to the ideal crystal. This is diffusion through the perfect lattice, while in a real film grain boundaries are often much faster.", "definitions": "The migration barrier is the highest saddle of the lowest path found on which the guest can travel without end, over the defect's lowest form. The highest saddle over the guest's own element is the solution energy plus the barrier. The guest comes from face-centred cubic Mn (not the measured α phase), begun antiferromagnetic, whose atoms' moments, in μB, are 3.7 in r²SCAN, 0.8 in PBEsol, 2.1 in RPBE and 1.3 in optB86b-vdW. A relaxation volume is by how much the defect would swell the crystal at a fixed shape (which the bulk modulus also assumes), and directions are on the conventional cell's three axes.", "known_errors": "Interstitials' barriers in compounds haven't been checked against measurements. In tests, a final mesh 1.6 times as dense moved 9 barriers by 0.01 eV on average (0.4% of their size, and 0.03 eV at most), and 21 vacancies' formation energies by 0.03 eV on average (1.4% of their size, and 0.13 eV at most). Cells of twice the size moved 14 barriers by 0.09 eV on average (3.0% of their size, and 0.39 eV at most), and 12 vacancies' formation energies by 0.07 eV on average (2.3% of their size, and 0.29 eV at most). VASP in our DFT code's place moved 7 barriers by 0.01 eV on average (0.3% of their size, and 0.02 eV at most), and 4 vacancies' formation energies by 0.01 eV on average (0.3% of their size, and 0.02 eV at most). The search can miss a lower path or form. Of 53 routes that a test searched again, twice as hard and with other potentials, 4 ended with a saddle or a resting form over 0.1 eV lower, and 2 with one that much higher, by up to 23% of the barrier. ", "host": {"name": "RhSi", "structure": "MnP type", "space_group": "Pnma (62)", "r²SCAN lattice constants, Å": [5.545, 3.092, 6.376], "r²SCAN bulk modulus, GPa": 218, "supercell": "96 sites, at least 11.26 Å from their images", "formation energy, eV per atom": {"r²SCAN": -0.85, "PBEsol": -0.89, "RPBE": -0.79, "optB86b-vdW": -0.78}, "r²SCAN mean Bader charges, e": {"Rh": -0.81, "Si": 0.81}, "r²SCAN chemical potentials, in eV from the pure elements'": {"Rh-rich": {"Rh": 0.0, "Si": -1.69}, "Si-rich": {"Rh": -1.69, "Si": 0.0}}}, "values": {"migration barrier, eV": {"r²SCAN": 0.59, "PBEsol": 1.14, "RPBE": 0.85, "optB86b-vdW": 1.13}, "solution energy, eV": {"r²SCAN": 2.64, "PBEsol": 2.8, "RPBE": 2.48, "optB86b-vdW": 2.52}, "highest saddle over the guest's own element, eV": {"r²SCAN": 3.23, "PBEsol": 3.95, "RPBE": 3.33, "optB86b-vdW": 3.65}, "directions": "That barrier is for travel along [0 1 0] or any equivalent.", "migration barrier within the (1 0 0) plane or any equivalent, eV": {"r²SCAN": 0.79, "PBEsol": 1.3, "RPBE": 0.97, "optB86b-vdW": 1.25}, "migration barrier in all three dimensions, eV": {"r²SCAN": 1.42, "PBEsol": 1.91, "RPBE": 1.5, "optB86b-vdW": 1.82}, "agreement": "r²SCAN, PBEsol, RPBE and optB86b-vdW put the migration barrier from 0.59 to 1.14 eV, a spread of 93% of r²SCAN's value."}, "rates": {"about": "Each is log₁₀ of a rate in s⁻¹, as ν exp(−E/kT) with that functional's energy. ν is 3.3 THz, the frequency in a sine-shaped well of the limiting hop's r²SCAN height, length and mass. That leaves out the entropy and the number of equivalent hops, which can add two or more decades, and an error of 0.1 eV is 0.75 decades at 400 °C.", "one interstitial's passages over the highest saddle": {"100 °C": {"r²SCAN": 4.6, "PBEsol": -2.9, "RPBE": 1.1, "optB86b-vdW": -2.7}, "400 °C": {"r²SCAN": 8.1, "PBEsol": 3.9, "RPBE": 6.2, "optB86b-vdW": 4.1}, "800 °C": {"r²SCAN": 9.7, "PBEsol": 7.1, "RPBE": 8.5, "optB86b-vdW": 7.2}}}, "the lowest form, in r²SCAN": {"form": "The guest lies off the sites, 1.87 Å from the nearest.", "guest's nearest atoms' distances, Å": {"Si": [2.21, 2.21, 2.32, 2.35], "Rh": [2.47, 2.47, 2.48, 2.48, 2.56, 2.78]}, "guest's Bader charge, e": 0.35, "guest's Bader volume, Å³": 9.2, "guest's moment, μB": 2.88, "relaxation volume, Å³": 16.7, "guest's moment in the other methods, μB": {"PBEsol": 1.37, "RPBE": 2.15, "optB86b-vdW": 1.6}, "atoms around the guest (x y z from it, Å)": "Si 0.17 -1.84 -1.22; Si 0.17 1.84 -1.22; Si -0.64 0.00 2.23; Si 2.33 0.00 -0.23; Rh 1.20 1.77 1.23; Rh 1.20 -1.77 1.23; Rh -1.61 1.77 0.64; Rh -1.61 -1.77 0.64; Rh -1.61 0.00 -1.99; Rh 1.16 0.00 -2.52; Si -3.29 0.00 -0.27"}, "the highest saddle, in r²SCAN": {"on a hop in which": "an atom of Si moves 1.93 Å and the guest moves 1.76 Å", "guest's nearest atoms' distances, Å": {"Si": [2.36, 2.41, 2.68, 2.88, 3.04], "Rh": [2.41, 2.41, 2.56, 2.65]}, "guest's Bader charge, e": 0.77, "guest's Bader volume, Å³": 10.4, "guest's moment, μB": 3.78, "relaxation volume, Å³": 18.2, "atoms around the guest (x y z from it, Å)": "Si 0.21 0.55 2.28; Rh -1.09 0.65 -2.05; Rh 1.88 0.65 -1.36; Si -2.19 -0.97 -0.31; Rh 1.74 -1.14 1.49; Rh -1.08 -1.31 2.04; Si -0.01 -2.64 0.41; Si -2.02 2.04 -0.28; Si 0.71 -0.91 -2.82; Rh 1.70 2.19 1.42; Rh -1.03 -2.43 -1.83; Rh 1.74 -2.41 -1.22; Rh -1.09 2.36 1.97"}, "path": {"about": "Energies here are r²SCAN's with the quicker settings, over form A, which is the lowest with the final ones. These hops can be repeated without end, and each round advances the guest by 3.09 Å along [0 1 0] on average.", "forms": {"A": {"energy, eV": 0.0, "form": "The guest lies off the sites, 1.87 Å from the nearest."}, "B": {"energy, eV": 0.49, "form": "The guest is on a site of Si, 0.25 Å from its centre. An atom of Si (2.3 Å from the guest) lies off the sites, 2.31 Å from an atom of Si."}}, "hops": [{"from": "A", "to": "B", "in which": "an atom of Si moves 1.93 Å and the guest moves 1.76 Å", "top, eV": 0.61}, {"from": "B", "to": "A", "in which": "an atom of Si moves 1.93 Å and the guest moves 1.76 Å", "top, eV": 0.61}]}, "run_times": ["r²SCAN relaxation of the perfect supercell, in our DFT code (96 atoms): 36 s on 16 vCPUs (AMD EPYC).", "r²SCAN single points at the full cutoff, on the fine mesh with a search for lower electronic states, and on the coarse mesh, in our DFT code, 7 runs (96 to 97 atoms): 25 to 72 s each on one H100.", "single points in PBEsol, RPBE, optB86b-vdW, in our DFT code, 2 runs (96 to 97 atoms): 10 to 98 s each on one H100.", "relaxations of a reference crystal or molecule in each functional, in our DFT code, 8 runs (1 to 8 atoms): 6 to 96 s each on 8 vCPUs (AMD EPYC, AMD EPYC 9755).", "a search for forms and paths with the learned potential PET-OMat-S 1.0, which only proposes structures (97 atoms): 561 s on 8 vCPUs (Intel Xeon).", "a stretch of the search for the lowest path, which is many r²SCAN relaxations and elastic bands, in our DFT code (97 atoms): 426 s on one H100."]}